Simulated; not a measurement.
{"formula": "Rb2CaPu3O12", "space_group": "C2", "property": "effective masses", "method": {"name": "r²SCAN without spin–orbit coupling or phonons, as the bare bands' conductivity masses, averaged over each edge's carriers at 300 K", "program": "The DFT code and BoltzTraP2 26.3.1"}, "notes": ["A carrier's mass is the harmonic mean over directions.", "The distance to the next band is the least at one k-point, among the states within 0.1 eV of the edge.", "The moments are held in their order, which a real crystal may have lost at 300 K. Another order, even of nearly the same energy, can halve or double a heavy mass.", "Values are capped at 50 mₑ. A heavier mass is only rough, and the interpolation's noise can make it far too light.", "In reality an actinide's 5f bands are much changed by spin–orbit coupling and by correlation, which are left out, so the figures for any edge that is made of them are only a rough guide.", "The remaining notes are on the crystal's structure and ground state.", "A partly filled 5f shell has several states in r²SCAN, and a calculation can end in one that is up to 0.1 eV per atom above the lowest, with another gap and another ranking of the magnetic orders. An order of the 5f electrons can distort a crystal far more here than it really does: in our tests it strained a cubic one by 3.5%.", "r²SCAN puts the filled 5f levels of plutonium too high and the empty ones too low, so the real gap may be much wider than r²SCAN's, as it was by 1.5 to 2 eV in our tests of three dioxides.", "With spin–orbit coupling a gap in r²SCAN is usually too narrow, so it needn't be nearer the real one than the gap without.", "r²SCAN can choose the wrong magnetic order, or give one to a crystal that really has none."], "caution": "Some of these results are doubtful; see the notes after them.", "values": {"electron_mass_mₑ": 15, "electron_masses_by_direction_mₑ": {"along b": 6.0, "at 21° from the normal to the ab plane": 37, "along [10−1]": "over 50"}, "electron_density_of_states_mass_mₑ": 11, "effective_density_of_conduction_states_at_300_K_per_cm3": 9.7e+20, "distance_to_the_next_conduction_band_of_its_spin_eV": 0.0, "hole_mass_mₑ": 11, "hole_masses_by_direction_mₑ": {"along b": 4.0, "at 3° from c": "over 50", "at 3° from the normal to the bc plane": "over 50"}, "hole_density_of_states_mass_mₑ": 8.7, "effective_density_of_valence_states_at_300_K_per_cm3": 6.5e+20, "distance_to_the_next_valence_band_of_its_spin_eV": 0.57}, "structure": {"cell": {"a": 12.863, "b": 8.036, "c": 7.528, "beta": 122.09}, "sites": [["Rb", "4c", 0.1124, 0, 0.3711], ["Ca", "2a", 0, 0.5443, 0], ["Pu", "2b", 0, 0.5485, 0.5], ["Pu", "4c", 0.2489, 0.799, 0.9984], ["O", "4c", 0.0827, 0.5506, 0.3634], ["O", "4c", 0.1167, 0.7532, 0.6936], ["O", "4c", 0.1213, 0.3508, 0.7001], ["O", "4c", 0.135, 0.7636, 0.0751], ["O", "4c", 0.1395, 0.3338, 0.082], ["O", "4c", 0.1949, 0.0489, 0.9394]], "relaxed_in": "r²SCAN", "starting_structure": "a calculated one from the Alexandria database"}, "ground_state": {"method": "r²SCAN", "program": "dft", "energy_above_hull_meV_per_atom": 56, "magnetic_order": "antiferromagnetic"}, "notes_on_the_results": {"notes": ["Electrons: 6.05 mₑ along b, 37.2 at 21° from the normal to the ab plane and 380 along [10−1], with a harmonic mean of 15.4. Their density-of-states mass, with all bands and valleys, is 11.4 mₑ. At the edge's own wavevector, the next band of its spin lies 0.04 eV higher. Among the states within 0.1 eV of the edge, that vertical distance falls to zero.", "Holes: 4.02 mₑ along b, 76 at 3° from c and 380 at 3° from the normal to the bc plane, with a harmonic mean of 11.4. Their density-of-states mass, with all bands and valleys, is 8.71 mₑ. At the edge's own wavevector, the next band of its spin lies 0.67 eV lower. Among the states within 0.1 eV of the edge, that vertical distance falls to about 0.57 eV.", "The gap of these bands, 1.01 eV, is well under HSE06's, 2.65, so their edges may be other states than the real ones, or have other shapes.", "The magnetic cell is twice as large as the crystal's primitive cell. That folds the bands, so the next band can be the same one, brought from another wavevector.", "The remaining notes are on the crystal's structure and ground state.", "The crystal's relaxation began in space group R-3m with 18 atoms in the primitive cell, and didn't keep that symmetry.", "The ground state's moments on plutonium are the spins alone, without the orbital moments that spin–orbit coupling brings. The real moments on plutonium, and their order, may be quite different, or they may vanish.", "Against the structure on which the magnetic orders were first compared, the lowest one's relaxation strains the crystal by up to 1.1% and shifts atoms by up to 0.36 Å.", "The ground state's band edges weren't searched for again with spin–orbit coupling, so its gap with that may be too wide."], "on_the_method": {"known_error": "We have no test on magnets or on bands as narrow as its electrons' and holes', whose masses depend strongly on the functional, and whose real carriers often hop as small polarons."}}, "run_times": {"this_property": ["r²SCAN single point with band energies, 7 runs (36 atoms, 60 k-points, spin-polarised): from 3.4 min (bands at 32 k-points) to 13 min (bands at 160 k-points) on 16 vCPUs, summing to 47 min.", "BoltzTraP2, band interpolation and Boltzmann transport (36 atoms, 18 bands, 174 irreducible k-points): 4 s on 4 vCPUs (AMD EPYC).", "Together these used 12 vCPU-hours."]}}